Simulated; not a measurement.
{"formula": "ScRhCuIn", "space_group": "F-43m", "property": "optical response and colour of a metal", "method": {"name": "r²SCAN", "program": "dft", "known_error": "In our tests on 21 metals, its reflectance near 633 nm missed the measured one by 4 percentage points in the median, but by 19 to 28 in copper, TiN and AuAl₂, and in an earlier test by 38 in VN."}, "notes": ["The spectrum is that of independent particles, without local fields or spin–orbit coupling. The free electrons' damping isn't calculated, but taken as 0.1 eV. The transitions between bands are smeared by 0.1 eV, and their lifetimes, which would smooth peaks and dips, are left out.", "A reflectance is a flat surface's at normal incidence, and the colour is that of its mirror reflection in daylight. They and ε are means over polarisations. The film is free-standing and has that mean ε, and the sunlight is AM1.5G. The sphere is far smaller than the wavelength, and a value for a range is a mean over photon energy. The dip is the lowest clear local minimum from 390 to 750 nm, and its place is only rough.", "r²SCAN puts the filled d bands of Cu too high, so any transitions from them begin too low, in a true metal by some tenths of an eV.", "The lowest plasmon is taken as the first energy at which ε₁ rises through zero with an ε₂ under 2, or under 5 if that zero is sharp. The strongest peak of energy loss can lie far higher. Over 8 eV ε₁ often grazes zero, so the plasmon can be many eV wide, and another zero could have counted. Its energy hasn't been tested against measurement."], "values": {"unscreened_plasma_energy_of_free_electrons_eV": 5.56, "lowest_plasmon_eV": 12.94, "interband_onset_eV": null, "reflectance_percent": {"450 nm": 45, "550 nm": 39, "633 nm": 46, "650 nm": 48}, "permittivity_at_633_nm": {"ε1": -1.5, "ε2": 10}, "dip_in_reflectance": {"wavelength_nm": 520, "reflectance_percent": 37}, "interband_ε2": {"0.5 eV": 69, "0.75 eV": 30, "1 eV": 11, "1.25 eV": 12, "1.5 eV": 19, "2 eV": 9.9, "3 eV": 15, "5 eV": 6.2}, "plasmonic_quality_−ε1/ε2_at_633_nm": 0.15, "colour_CIELAB": {"L*": 70, "a*": 9, "b*": -4, "C*": 10}, "sunlight_absorbed_by_an_opaque_piece_percent": 42, "daylight_through_a_10_nm_film_percent": 40, "absorption_of_a_small_sphere_in_water_um2_per_um3": {"400 to 700 nm": 18, "700 to 1350 nm": 7.6}, "mean_interband_ε2_from_800_to_2500_nm": 25}, "structure": {"cell": {"a": 6.405}, "sites": [["Sc", "4a", 0, 0, 0], ["Rh", "4c", 0.25, 0.25, 0.25], ["Cu", "4d", 0.75, 0.75, 0.75], ["In", "4b", 0.5, 0.5, 0.5]], "relaxed_in": "r²SCAN", "starting_structure": "a calculated one from the Open Quantum Materials Database"}, "ground_state": {"method": "r²SCAN", "program": "dft", "energy_above_hull_meV_per_atom": 88, "magnetic_order": "none"}, "notes_on_the_results": {"notes": ["The mean ε₁ first rises through zero at 2.08 eV, but with an ε₂ of 10 that is too damped to count as a plasmon. The lowest zero that is sharp, or has little loss, is the plasmon at 12.94 eV.", "Up to 8 eV, the mean ε₂ of the transitions between bands has local peaks of 72 at 0.4 eV, 21 at 1.4 eV, 15 at 2.9 eV and 13 at 4.4 eV. It is already over 1 at 0.3 eV, the lowest energy that is looked at, so no onset is given. A clear window, in which it stays under 1 just above the plasmon, is looked for only where the plasmon lies under 5 eV.", "Between 0.5 and 5 eV, a small sphere of it in water absorbs with its most prominent peak at 3.28 eV, where its cross-section for each volume is 34 μm² per μm³ and ε is −0.65 + 9.4i. By 5 eV that cross-section has risen further, to 86. The sphere's plasmon needs ε₁ near −3.5 and a small ε₂."]}, "run_times": {"this_property": ["r²SCAN single point with independent-particle optics (4 atoms, 1,024 k-points, 62 bands, k·p interpolation between the k-points): 31 s on 4 vCPUs (AMD EPYC)."]}}